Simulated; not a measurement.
{"formula": "BaPdAgSb2", "space_group": "P4/nmm", "property": "electric field gradients and quadrupole couplings", "method": {"name": "r²SCAN+rVV10", "program": "our DFT code", "known_error": "In our tests on 74 crystals, 83 quadrupole couplings of various elements lay typically 10% from the measured ones, and within 25% four times in five, though small ones can be far off."}, "notes": ["The gradients are for atoms at rest. Vzz is the tensor's principal value of largest size. A coupling is the size of eQVzz/h, for the isotope's tabulated quadrupole moment Q (Stone, IAEA, INDC(NDS)-0833, 2021). A site's number counts its element's sites in the structure's order.", "Spin–orbit coupling is left out, which can move the gradients at and beside Sb. In our tests it moved some heavy elements' by next to nothing, and Bi's in Bi₂Se₃ by over half.", "The gradient at Pd is what is left of large parts that cancel. In our repeats of gradients over 0.3 × 10²¹ V/m² that passed our other checks, our DFT code's and VASP's sizes differed by over a quarter at 3 of 36 sites of Pd and 12 of 55 of Pt."], "caution": "Some of these results are doubtful; see the notes after them.", "structure": {"origin_choice": 2, "cell": {"a": 4.829, "c": 10.962}, "sites": [["Ba", "2c", 0.25, 0.25, 0.2398], ["Pd", "2a", 0.75, 0.25, 0], ["Ag", "2c", 0.25, 0.25, 0.6374], ["Sb", "2b", 0.75, 0.25, 0.5], ["Sb", "2c", 0.25, 0.25, 0.8878]], "relaxed_in": "r²SCAN+rVV10", "starting_structure": "a calculated one from the Open Quantum Materials Database"}, "values": {"sites": {"Ba": {"Vzz_1e21_V_per_m2": -0.3, "asymmetry": 0.0, "isotope": "137Ba", "quadrupole_coupling_size_MHz": 1.7, "highest_NQR_line_MHz": 0.848}, "Pd": {"Vzz_1e21_V_per_m2": 1.02, "asymmetry": 0.0, "isotope": "105Pd", "quadrupole_coupling_size_MHz": 16.3, "highest_NQR_line_MHz": 4.89}, "Ag": {"Vzz_1e21_V_per_m2": -2.1, "asymmetry": 0.0}, "Sb1": {"Vzz_1e21_V_per_m2": -27.3, "asymmetry": 0.0, "Vzz_axis": "along c", "isotope": "121Sb", "quadrupole_coupling_size_MHz": 358, "highest_NQR_line_MHz": 107}, "Sb2": {"Vzz_1e21_V_per_m2": 3.55, "asymmetry": 0.0, "Vzz_axis": "along c (towards a neighbouring Ag)", "isotope": "121Sb", "quadrupole_coupling_size_MHz": 46.6, "highest_NQR_line_MHz": 14.0}}}, "ground_state": {"method": "r²SCAN+rVV10", "program": "our DFT code", "energy_above_hull_meV_per_atom": 82, "magnetic_order": "none"}, "notes_on_the_results": {"notes": ["By Löwdin's projections, Sb1's p orbital along the axis of Vzz holds 1.38 electrons, and the two across it 1.10 each on average; Sb2's p orbital along the axis of Vzz holds 1.20 electrons, and the two across it 1.21 each on average. These counts move charge from anions to cations, so they compare only between sites with like neighbours, and to about 0.03 electron. In our tests such counts followed large changes of a gradient, but not always those of about 10%.", "At Ba, Pd and Ag, a coarser mesh of k-points may change the gradient by up to a quarter, or by 0.04 × 10²¹ V/m² where it is small.", "The remaining notes are on the crystal's structure and ground state.", "The crystal lies 82 meV per atom above another structure of this formula, one from OQMD in space group P4/nmm too but with its atoms arranged differently."]}, "run_times": {"this_property": ["Our DFT code, r²SCAN+rVV10 single point with electric field gradients, 2 runs (10 atoms): 15 s (1,568 k-points) and 16 s (726 k-points) on 16 vCPUs.", "Our DFT code, r²SCAN+rVV10 single point (10 atoms, 384 k-points): 50 s on 4 vCPUs (Intel Xeon).", "Together these used 12 vCPU-minutes."]}}